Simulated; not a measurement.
{"series": "Crystals in Pnma with 8 B, 4 Os and 4 X in the primitive cell: Hall coefficients", "what_changes": "the element X, and at times its site or the structure's type", "about": "These values are gathered from the members' own records, and the series may have further members that aren't given here. A pair of members is compared in the methods that have both. The methods disagree on it if two put it in opposite orders, each by more than any stated margin, and it's otherwise too close to tell if one is within that margin. Signs are counted likewise. A percentage is null where the mean size is within the margin. Agreement between methods doesn't show that they're right.", "quantities": [{"quantity": "the mean weak-field Hall coefficient at 295 K, for equal mean free paths, in 1e-10 m³/C", "methods_and_checks": ["Plane-wave PAW DFT, on perfect crystals at zero pressure, some of which may really be disordered, or stable only at another pressure or temperature. The main method is r²SCAN. Every method takes the main one's 0 K lattice. The transport is semiclassical, and the scattering isn't calculated: all states are assumed to have equal paths. The mean is a third of the Hall tensor's trace, and is negative for electrons. Our Hall coefficients missed their lab check, which was fixed beforehand for equal paths. In 15 nonmagnetic compounds at room temperature, two of them silicides and none an aluminide, the main method's differed from the measured ones by a median 59%, with one sign wrong, and 5 of 14 elements' signs were wrong too. For equal times the compounds' differed by 57%, with no sign wrong. With the phonons' own scattering they differed by 39%, with no sign wrong, in the 14 that gave a value. Most of the measurements are of films or were read off figures, and three doubtful ones were left out. Other studies of three of our worst misses, which we looked for only afterwards, differ from those used by up to tenfold and lie nearer to ours, so these figures may overstate our errors up to twofold."], "members": [{"member": "ScOsB2 (Pnma)", "note": "In HSE06 the program warned of a possible lower state, with a gap or unpaired spins, though true metals can get that warning too. None was searched for. In r²SCAN its bands' parts of the mean Hall coefficient for equal paths nearly cancel, so unequal scattering could change even its sign.", "r²SCAN": -2.85, "PBEsol": -3.0, "LAK": -1.58, "HSE06": -0.17, "r²SCAN with spin–orbit coupling": -3.33}, {"member": "YOsB2 (Pnma)", "note": "In HSE06 the program warned of a possible lower state, with a gap or unpaired spins, though true metals can get that warning too. None was searched for. For a field along at least one axis, the Hall coefficient's sign depends on the scattering. In r²SCAN its bands' parts of the mean Hall coefficient for equal paths nearly cancel, so unequal scattering could change even its sign.", "r²SCAN": -1.44, "PBEsol": -1.08, "LAK": -1.2, "HSE06": 1.44, "r²SCAN with spin–orbit coupling": 0.302}, {"member": "LuOsB2 (Pnma)", "note": "In HSE06 the program warned of a possible lower state, with a gap or unpaired spins, though true metals can get that warning too. None was searched for. For a field along at least one axis, the Hall coefficient's sign depends on the scattering. In r²SCAN its bands' parts of the mean Hall coefficient for equal paths nearly cancel, so unequal scattering could change even its sign.", "r²SCAN": -1.85, "PBEsol": -2.04, "LAK": -0.962, "HSE06": 0.832, "r²SCAN with spin–orbit coupling": -2.3}], "agreement": {"margin": 0.05, "all methods": {"on_each_member's_sign": {"agree": 1, "disagree": 2}, "on_each_pair's_order": {"agree": 2, "disagree": 1}}, "PBEsol against r²SCAN": {"on_each_member's_sign": {"agree": 3, "disagree": 0}, "on_each_pair's_order": {"agree": 3, "disagree": 0}, "mean_difference": 0.00667, "mean_absolute_difference_as_percent_of_the_mean_size": 11.4, "mean_absolute_difference_in_changes_between_members_as_percent_of_their_mean_size": 39.0}, "LAK against r²SCAN": {"on_each_member's_sign": {"agree": 3, "disagree": 0}, "on_each_pair's_order": {"agree": 2, "disagree": 1}, "mean_difference": 0.799, "mean_absolute_difference_as_percent_of_the_mean_size": 39.1, "mean_absolute_difference_in_changes_between_members_as_percent_of_their_mean_size": 73.0}, "HSE06 against r²SCAN": {"on_each_member's_sign": {"agree": 1, "disagree": 2}, "on_each_pair's_order": {"agree": 3, "disagree": 0}, "mean_difference": 2.75, "mean_absolute_difference_as_percent_of_the_mean_size": 134.2, "mean_absolute_difference_in_changes_between_members_as_percent_of_their_mean_size": 14.2}, "r²SCAN with spin–orbit coupling against r²SCAN": {"on_each_member's_sign": {"agree": 2, "disagree": 1}, "on_each_pair's_order": {"agree": 3, "disagree": 0}, "mean_difference": 0.271, "mean_absolute_difference_as_percent_of_the_mean_size": 43.5, "mean_absolute_difference_in_changes_between_members_as_percent_of_their_mean_size": 157.6}}}, {"quantity": "the mean weak-field Hall coefficient at 295 K, for equal relaxation times, in 1e-10 m³/C", "methods_and_checks": ["Plane-wave PAW DFT, on perfect crystals at zero pressure, some of which may really be disordered, or stable only at another pressure or temperature. The main method is r²SCAN. Every method takes the main one's 0 K lattice. The transport is semiclassical, and the scattering isn't calculated: all states are assumed to have equal times. The mean is a third of the Hall tensor's trace, and is negative for electrons. Our Hall coefficients missed their lab check, which was fixed beforehand for equal paths. In 15 nonmagnetic compounds at room temperature, two of them silicides and none an aluminide, the main method's differed from the measured ones by a median 59%, with one sign wrong, and 5 of 14 elements' signs were wrong too. For equal times the compounds' differed by 57%, with no sign wrong. With the phonons' own scattering they differed by 39%, with no sign wrong, in the 14 that gave a value. Most of the measurements are of films or were read off figures, and three doubtful ones were left out. Other studies of three of our worst misses, which we looked for only afterwards, differ from those used by up to tenfold and lie nearer to ours, so these figures may overstate our errors up to twofold."], "members": [{"member": "ScOsB2 (Pnma)", "note": "In HSE06 the program warned of a possible lower state, with a gap or unpaired spins, though true metals can get that warning too. None was searched for. In r²SCAN its bands' parts of the mean Hall coefficient for equal paths nearly cancel, so unequal scattering could change even its sign.", "r²SCAN": -5.78, "PBEsol": -5.51, "LAK": -4.4, "HSE06": -4.75, "r²SCAN with spin–orbit coupling": -6.02}, {"member": "YOsB2 (Pnma)", "note": "In HSE06 the program warned of a possible lower state, with a gap or unpaired spins, though true metals can get that warning too. None was searched for. For a field along at least one axis, the Hall coefficient's sign depends on the scattering. In r²SCAN its bands' parts of the mean Hall coefficient for equal paths nearly cancel, so unequal scattering could change even its sign.", "r²SCAN": -10.6, "PBEsol": -7.89, "LAK": -11.9, "HSE06": -11.9, "r²SCAN with spin–orbit coupling": -10.8}, {"member": "LuOsB2 (Pnma)", "note": "In HSE06 the program warned of a possible lower state, with a gap or unpaired spins, though true metals can get that warning too. None was searched for. For a field along at least one axis, the Hall coefficient's sign depends on the scattering. In r²SCAN its bands' parts of the mean Hall coefficient for equal paths nearly cancel, so unequal scattering could change even its sign.", "r²SCAN": -8.14, "PBEsol": -6.95, "LAK": -7.44, "HSE06": -6.16, "r²SCAN with spin–orbit coupling": -6.28}], "agreement": {"margin": 0.05, "all methods": {"on_each_member's_sign": {"agree": 3, "disagree": 0}, "on_each_pair's_order": {"agree": 3, "disagree": 0}}, "PBEsol against r²SCAN": {"on_each_member's_sign": {"agree": 3, "disagree": 0}, "on_each_pair's_order": {"agree": 3, "disagree": 0}, "mean_difference": 1.39, "mean_absolute_difference_as_percent_of_the_mean_size": 17.0, "mean_absolute_difference_in_changes_between_members_as_percent_of_their_mean_size": 50.6}, "LAK against r²SCAN": {"on_each_member's_sign": {"agree": 3, "disagree": 0}, "on_each_pair's_order": {"agree": 3, "disagree": 0}, "mean_difference": 0.26, "mean_absolute_difference_as_percent_of_the_mean_size": 13.8, "mean_absolute_difference_in_changes_between_members_as_percent_of_their_mean_size": 55.6}, "HSE06 against r²SCAN": {"on_each_member's_sign": {"agree": 3, "disagree": 0}, "on_each_pair's_order": {"agree": 3, "disagree": 0}, "mean_difference": 0.57, "mean_absolute_difference_as_percent_of_the_mean_size": 17.6, "mean_absolute_difference_in_changes_between_members_as_percent_of_their_mean_size": 68.0}, "r²SCAN with spin–orbit coupling against r²SCAN": {"on_each_member's_sign": {"agree": 3, "disagree": 0}, "on_each_pair's_order": {"agree": 3, "disagree": 0}, "mean_difference": 0.473, "mean_absolute_difference_as_percent_of_the_mean_size": 9.4, "mean_absolute_difference_in_changes_between_members_as_percent_of_their_mean_size": 43.6}}}, {"quantity": "the transverse magnetoresistance at 295 K, in 10 T and for a path of 10 nm, in %", "methods_and_checks": ["Plane-wave PAW DFT, on perfect crystals at zero pressure, some of which may really be disordered, or stable only at another pressure or temperature. The main method is r²SCAN. Every method takes the main one's 0 K lattice. The transport is semiclassical, and the scattering isn't calculated: all states are assumed to have equal paths. It's a mean over three axes at right angles, and has no lab check."], "members": [{"member": "ScOsB2 (Pnma)", "note": "In HSE06 the program warned of a possible lower state, with a gap or unpaired spins, though true metals can get that warning too. None was searched for.", "r²SCAN": 1.9, "PBEsol": 1.9, "LAK": 1.7, "HSE06": 1.4, "r²SCAN with spin–orbit coupling": 2.0}, {"member": "YOsB2 (Pnma)", "note": "In HSE06 the program warned of a possible lower state, with a gap or unpaired spins, though true metals can get that warning too. None was searched for.", "r²SCAN": 2.3, "PBEsol": 2.3, "LAK": 2.3, "HSE06": 2.4, "r²SCAN with spin–orbit coupling": 2.5}, {"member": "LuOsB2 (Pnma)", "note": "In HSE06 the program warned of a possible lower state, with a gap or unpaired spins, though true metals can get that warning too. None was searched for.", "r²SCAN": 2.0, "PBEsol": 2.0, "LAK": 1.9, "HSE06": 1.7, "r²SCAN with spin–orbit coupling": 2.2}], "agreement": {"margin": 0.01, "all methods": {"on_each_member's_sign": {"agree": 3, "disagree": 0}, "on_each_pair's_order": {"agree": 3, "disagree": 0}}, "PBEsol against r²SCAN": {"on_each_member's_sign": {"agree": 3, "disagree": 0}, "on_each_pair's_order": {"agree": 3, "disagree": 0}, "mean_difference": 0.0, "mean_absolute_difference_as_percent_of_the_mean_size": 0.0, "mean_absolute_difference_in_changes_between_members_as_percent_of_their_mean_size": 0.0}, "LAK against r²SCAN": {"on_each_member's_sign": {"agree": 3, "disagree": 0}, "on_each_pair's_order": {"agree": 3, "disagree": 0}, "mean_difference": -0.1, "mean_absolute_difference_as_percent_of_the_mean_size": 4.8, "mean_absolute_difference_in_changes_between_members_as_percent_of_their_mean_size": 50.0}, "HSE06 against r²SCAN": {"on_each_member's_sign": {"agree": 3, "disagree": 0}, "on_each_pair's_order": {"agree": 3, "disagree": 0}, "mean_difference": -0.233, "mean_absolute_difference_as_percent_of_the_mean_size": 14.5, "mean_absolute_difference_in_changes_between_members_as_percent_of_their_mean_size": 150.0}, "r²SCAN with spin–orbit coupling against r²SCAN": {"on_each_member's_sign": {"agree": 3, "disagree": 0}, "on_each_pair's_order": {"agree": 3, "disagree": 0}, "mean_difference": 0.167, "mean_absolute_difference_as_percent_of_the_mean_size": 8.1, "mean_absolute_difference_in_changes_between_members_as_percent_of_their_mean_size": 25.0}}}]}